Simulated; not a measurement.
{"formula": "CsLiRuF6", "space_group": "P312", "property": "Bader charges", "method": {"name": "r²SCAN, with Bader's analysis of the density", "program": "our DFT code", "known_error": "In our tests on over 100 crystals, our DFT code's and VASP's mean charges of an element differed by 0.01 e in the median, and by about 0.3 e at most, in perchlorates, where our DFT code's match a calculation with all the electrons."}, "notes": ["A Bader charge is not an oxidation state: in a salt it's usually smaller, and in an alloy it also counts how the atoms share the space.", "Our own script averages the atoms' charges, and gives any maximum of the density on a bond between two like atoms of a non-metal or metalloid to those atoms.", "The remaining notes are on the crystal's structure and ground state.", "r²SCAN can choose the wrong magnetic order, or give one to a crystal that really has none."], "caution": "The crystal's structure or ground state is in some doubt; see the notes after the results.", "values": {"mean_charges_e": {"Cs": 0.96, "Li": 0.92, "Ru": 2.2, "F": -0.68}, "mean_basin_volumes_Å3": {"Cs": 36.7, "Li": 3.0, "Ru": 10.7, "F": 15.9}}, "structure": {"cell": {"a": 5.287, "c": 6.569}, "sites": [["Cs", "1a", 0, 0, 0], ["Li", "1d", "1/3", "2/3", 0.5], ["Ru", "1f", "2/3", "1/3", 0.5], ["F", "6l", 0.3788, 0.0152, 0.6625]], "relaxed_in": "r²SCAN", "starting_structure": "a calculated one from the Alexandria database"}, "ground_state": {"method": "r²SCAN", "program": "our DFT code", "energy_above_hull_meV_per_atom": 32, "magnetic_order": "ferromagnetic", "kind_of_order_is_decided_in_this_method": false}, "notes_on_the_results": {"notes": ["The basins leave out 9% of the cell, where the density is under 0.001 electrons per bohr³.", "The remaining notes are on the crystal's structure and ground state.", "The magnetic order is undecided, since the lowest states are too close to rank with confidence.", "Without a U, the gap in r²SCAN of a compound with moments on an open d shell can be several times too narrow.", "The ground state leaves out spin–orbit coupling, which is strong on Ru, and can change or remove the moments, and with them the order and any gap."]}, "run_times": {"this_property": ["Our DFT code, r²SCAN single point with Bader charges (9 atoms, 294 k-points, spin-polarised): 26 s on 4 vCPUs (Intel Xeon)."]}}